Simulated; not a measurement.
{"formula": "Sr2LaFe3O9", "space_group": "P-3m1", "property": "lattice thermal conductivity", "of": {"temperature_K": 300}, "method": {"name": "harmonic phonons by finite displacements in r²SCAN+U", "program": "Our DFT code for the forces and phonopy 4.13 for the interpolation, with our own scripts for the force constants and sums", "known_error": "In our tests of r²SCAN, 11 of 136 crystals with a measured structure had an imaginary mode, and in 7 crystals whose lowest mode was at 20i to 73i cm⁻¹, VASP's lay within 9 cm⁻¹ of it."}, "notes": ["Its magnetic state has less symmetry than its space group, as has any distortion that comes with it, which can split modes, and where it makes two kinds of one named point, the softer is listed.", "The remaining notes are on the crystal's structure and ground state.", "In our tests on oxides, the gap in r²SCAN with a U missed measured ones by 0.5 eV on average, and was about as often too wide as too narrow.", "r²SCAN+U can choose the wrong magnetic order, or give one to a crystal that really has none."], "caution": "Some of these results are doubtful; see the notes after them.", "values": {"conductivity_W_per_m_K": null}, "structure": {"cell": {"a": 5.478, "c": 6.712}, "sites": [["Sr", "2d", "1/3", "2/3", 0.3353], ["La", "1a", 0, 0, 0], ["Fe", "1b", 0, 0, 0.5], ["Fe", "2d", "1/3", "2/3", 0.8296], ["O", "3e", 0.5, 0, 0], ["O", "6i", 0.1655, 0.8345, 0.675]], "relaxed_in": "r²SCAN+U (U = 2.5 eV on Fe)", "starting_structure": "a calculated one from the Materials Project"}, "ground_state": {"method": "r²SCAN+U", "program": "our DFT code", "energy_above_hull_meV_per_atom": 2, "magnetic_order": "antiferromagnetic", "kind_of_order_is_decided_in_this_method": false}, "notes_on_the_results": {"notes": ["No conductivity was calculated, since the Boltzmann equation needs every phonon to be real.", "With so small a gap the electrons are smeared by 0.15 eV, as a metal's are, which can put some of them across it.", "There are imaginary modes at 2 of the 4 wavevectors that were calculated. The lowest calculated mode is 105i cm⁻¹ at A. It has 100% of its kinetic energy on O, and moves the atoms mostly perpendicular to c. O moves furthest. So the crystal would distort at 0 K, unless zero-point motion prevents it. Heat can make such a structure stable, which harmonic phonons can't show.", "The remaining notes are on the crystal's structure and ground state.", "The magnetic order is undecided, since a last start reached a state below the one that is given, and no other orders were tried there.", "Relaxed from bonds that are long and short in turn from ion to ion, which the starting structure's symmetry forbids, the crystal reaches a state with opposed spins that lies 15.6 meV per Fe below the state that is given, with a gap of about 0.3 eV. That shifts atoms by up to 0.21 Å, and the gain includes any tilts or other moves that come with it. So it would distort, and the values are the undistorted crystal's.", "In its magnetic order, a distortion shifts atoms by up to 0.04 Å, which is averaged out in the structure that is given."]}, "run_times": {"this_property": ["Our DFT code, r²SCAN+U single point, 91 runs (spin-polarised): from 24 s (30 atoms, 144 k-points) to 3.0 min (60 atoms, 72 k-points) on 16 vCPUs, summing to 2.5 h.", "phonopy, phonon spectrum and thermal properties from given force constants (15 atoms): 2 s on 4 vCPUs (Intel Xeon).", "phonopy, phonon density of states from given force constants (15 atoms): 2 s on 4 vCPUs (Intel Xeon).", "Together these used 41 vCPU-hours."]}}